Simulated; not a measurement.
{"formula": "Ca3Ni7C2", "space_group": "R-3m", "property": "optical response and colour of a metal", "method": {"name": "r²SCAN", "program": "dft", "known_error": "In our tests on 21 metals, its reflectance near 633 nm missed the measured one by 4 percentage points in the median, but by 19 to 28 in copper, TiN and AuAl₂, and in an earlier test by 38 in VN."}, "notes": ["The spectrum is that of independent particles, without local fields or spin–orbit coupling. The free electrons' damping isn't calculated, but taken as 0.1 eV. The transitions between bands are smeared by 0.1 eV, and their lifetimes, which would smooth peaks and dips, are left out.", "A reflectance is a flat surface's at normal incidence, and the colour is that of its mirror reflection in daylight. They and ε are means over polarisations. The film is free-standing and has that mean ε, and the sunlight is AM1.5G. The sphere is far smaller than the wavelength, and a value for a range is a mean over photon energy.", "The lowest plasmon is taken as the first energy at which ε₁ rises through zero with an ε₂ under 2, or under 5 if that zero is sharp. The strongest peak of energy loss can lie far higher. Over 8 eV ε₁ often grazes zero, so the plasmon can be many eV wide, and another zero could have counted. Its energy hasn't been tested against measurement."], "values": {"unscreened_plasma_energy_of_free_electrons_eV": 2.04, "polarisation_of_plasmon_and_onset": "none, as they are those of the mean ε", "lowest_plasmon_eV": 9.46, "interband_onset_eV": null, "reflectance_percent": {"450 nm": 43, "550 nm": 49, "633 nm": 52, "650 nm": 53}, "permittivity_at_633_nm": {"ε1": -1.6, "ε2": 16}, "interband_ε2": {"0.5 eV": 83, "0.75 eV": 36, "1 eV": 30, "1.25 eV": 28, "1.5 eV": 25, "2 eV": 15, "3 eV": 11, "5 eV": 6.4}, "plasmonic_quality_−ε1/ε2_at_633_nm": 0.1, "colour_CIELAB": {"L*": 75, "a*": 1, "b*": 6, "C*": 6}, "sunlight_absorbed_by_an_opaque_piece_percent": 46, "daylight_through_a_10_nm_film_percent": 32, "width_of_hyperbolic_range_eV": 0.0, "absorption_of_a_small_sphere_in_water_um2_per_um3": {"400 to 700 nm": 20, "700 to 1350 nm": 5.6}, "mean_interband_ε2_from_800_to_2500_nm": 36}, "structure": {"cell": {"a": 5.116, "c": 20.705}, "sites": [["Ca", "3a", 0, 0, 0], ["Ca", "6c", 0, 0, 0.146], ["Ni", "3b", 0, 0, 0.5], ["Ni", "18h", 0.1637, 0.8363, 0.3943], ["C", "6c", 0, 0, 0.3307]], "relaxed_in": "r²SCAN", "starting_structure": "a calculated one, made by putting other elements into a structure from the Materials Project or the Crystallography Open Database and relaxing it with the learned potential PET-OMat"}, "ground_state": {"method": "r²SCAN", "program": "dft", "energy_above_hull_meV_per_atom": 23, "magnetic_order": "none"}, "notes_on_the_results": {"notes": ["The free electrons' plasma energy is 2.04 eV (2.0 across c and 2.1 along c). The mean ε₁ first rises through zero at 0.18 eV, but with an ε₂ of 127 that is too damped to count as a plasmon. The lowest zero that is sharp, or has little loss, is the plasmon at 9.46 eV.", "The mean ε₂ of the transitions between bands is already over 1 at 0.3 eV, the lowest energy that is looked at, so no onset is given. A clear window, in which it stays under 1 just above the plasmon, is looked for only where the plasmon lies under 5 eV.", "At 633 nm, depending on the polarisation, it reflects 50% across c and 55% along c, a contrast of 4 points by the unrounded values.", "The absorption of a small sphere of it in water has no strong, clear peak between 0.5 and 5 eV, but rises to 75 μm² per μm³ by 5 eV. The sphere's plasmon needs ε₁ near −3.5 and a small ε₂.", "From 2.74 eV to 4.03 eV, ε₁ is negative for one polarisation and positive for another, and that is the widest of several such stretches. But to count as hyperbolic it has to be larger in size than ε₂ in both, and no such range is 0.05 eV wide. Within that stretch it comes nearest at 3.00 eV, where ε is 1.2 + 10i across c and −0.93 + 12i along c."]}, "run_times": {"this_property": ["r²SCAN single point with independent-particle optics (12 atoms, 500 k-points, 184 bands, k·p interpolation between the k-points): 2.5 min on 4 vCPUs (AMD EPYC)."]}}